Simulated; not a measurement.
{"film": "amorphous In–Ga–Zn oxide (In:Ga:Zn = 3:2:1)", "defect": "an oxygen vacancy", "series": "Oxygen vacancies in amorphous In–Ga–Zn oxide (In:Ga:Zn = 3:2:1), from site to site", "method": "Plane-wave PAW DFT in our DFT code, at the one k-point (¼, ¼, ¼) and at the film's own fixed lattice. r²SCAN found the structures, with the middle of a smooth cutoff at 330 eV in the searches and then at 540 eV. HSE06, DD-PBE0 and HISS are single points at those structures, at 510 eV. DD-PBE0 has 1/ε∞ = 0.267 of exact exchange, by the film's calculated ε∞, and HISS is a double range-separated hybrid. An even number of electrons was relaxed without spin, and then tested for a lower magnetic state in r²SCAN, but in the hybrids only at saddles with a narrow gap. \"HSE06, relaxed\" is no single point, but has each structure converged again in HSE06. At each charge DFT relaxed starting structures about the site, and for a full shell that stayed there a learned potential proposed more. The lowest form at the site was taken, which needn't be the lowest in the cell. Where hops were searched, it then settled, step by step, into any lower minimum that it reaches with its electrons kept, either over less than 0.2 eV or, if that minimum is no hop away, by a way no higher than its lowest hop. Values are for the settled form unless they say otherwise. A vacancy lies at that O site of the perfect film which is left over when all O are matched to those by the least movement, so it can move while trapped electrons stay on some of the same metals. An ionised one often settles at another site, and its main level then includes that move. Annealing, which wasn't done, would let an ionised one find lower sites and the glass close up further about it, and so raise its levels. A formation energy has the Fermi level at the conduction edge, counts O from ½O₂ and H from ½H₂ at rest, and has Kumagai and Oba's correction for a charge's images. A level (q/q′) is the Fermi level at which those charges tie. Levels are counted from the same method's conduction edge in the perfect cell, with its atoms at rest, so a negative one is in the gap and a positive one in the band. That edge is at Γ, from a 2×2×2 mesh. Electrons that spread over more than a quarter of the atoms are the band's, and give no value. Atoms' shares and charges, lengths and harmonic wavenumbers are r²SCAN's. A free energy adds the ideal gas and three modes for each atom that comes or goes, and no other change in the film's vibrations or edges. To see whether the glass itself had relaxed, each full shell's form was undone, with any missing O put back in the best of up to 25 holes. A form one hop away wasn't, and may include such a gain. It's the end of one of the lowest few hops, and others may end lower. In, Ga and Zn count as bonded to O within 2.65, 2.35 and 2.5 Å, and to H within 2.45, 2.2 and 2.25. A bond to O is broken or made if it passes that by 0.15 Å on both sides. Coordinates are in Å from the O, the vacant site, the H or the middle of two H.", "film's_making": "The film is modelled by 8 cubic, periodic and stoichiometric cells of 174 atoms, with no surface and no hydrogen of their own. A learned potential cooled each from a melt, at 10 K/ps from 1,900 to 700 K, at no pressure. r²SCAN relaxed the cells to zero pressure, though a cube keeps a shear stress of about 1 GPa, and aged them: it put a vacancy (neutral, and +2) or a proton at each O, or a hydride beside each metal atom, relaxed, undid that and relaxed again, and kept any form that was over 0.04 eV lower with no O–O or metal–metal bond. A wider search can still find lower ones. A sputtered or ALD film isn't made so, and its structure may differ.", "known_errors": "At 34 sites r²SCAN's search was repeated with twice the effort and another seed. Of their 60 forms, 49 kept their energy within 0.05 eV. Seven came out lower, by up to 0.4 eV (about 30% of r²SCAN's gap), and four higher, by up to 0.75. Forms in five compositions were relaxed again in cells eight times as large, in r²SCAN at the lower cutoff and with no new search. Some bare vacancies then gave their electrons to the band, and fell by 0.4 to 1.5 eV (30% of r²SCAN's gap or more), so the small cell can hold forms that a film wouldn't. They were all three neutral ones whose filled level lay within 0.3 eV of the conduction edge, three of 13 from there to 0.7, and seven of nine at +1 within 0.6, but none of 13 deeper forms. With electrons kept at the defect, 39 levels moved by 0.05 eV (root mean square; 4% of that gap), and 81 formation energies by 0.06, but 20 others, in which more than five atoms move over 0.5 Å, by 0.18 (15%). At the same structures, 16 r²SCAN levels differed in VASP by 0.04 eV, and 40 formation energies by 0.07 (root mean squares; 3 and 5% of the gap). From each method's conduction edge, 29 levels lay on average 0.57 eV higher in r²SCAN than in the RPA with G₀W₀'s edge, and 0.40 higher in HSE06 (19 and 14% of G₀W₀'s gap). DD-PBE0's and HISS's differed from the RPA's by 2 and 5% of it (root mean squares), though their gaps are 17% wider. Where the ionised vacancy barely stays at its site, how far it settles depends on the search. ", "lab_check": "We found no measured thermodynamic level or formation energy of this defect in an amorphous film, so those and their trends with composition are unchecked. In crystalline ZnO, each method makes the vacancy deep, with no stable +1 charge, as is observed. Its filled level's depth there was 32% (1.0 eV) less than its absorption peak's energy in HSE06, which misses our bar of 0.8 eV, and 9 to 11% less in DD-PBE0 and HISS. With no bar set, 53 neutral vacancies' filled levels in amorphous InGaZnO₄ were compared with the mean optical depths of states in two sorts of transistor, which were put down to vacancies only by comparison with DFT. On average HSE06's were 17 and 31% too shallow, DD-PBE0's 36 and 13% too deep, and HISS's within 15%. HSE06's gap of amorphous InGaZnO₄ is 21% under measured ones, and DD-PBE0's and HISS's are 8 to 9% over.", "cell": {"atoms": "In36 Ga24 Zn12 O102", "side_Å": 12.98, "film's_density_g/cm³": 6.15}, "site": "cell 5, site 73 (In2Ga), an O that was chosen at random, apart from its cell's others", "that_O_in_the_perfect_film": {"its_metals_(and_how_many_O_each_has)": "Ga at 1.84 Å (4 O), In at 2.08 Å (6 O), In at 2.11 Å (6 O)", "Bader_charge_e": -1.32, "electron's_potential_energy_over_the_mean_at_O_eV": 0.19, "atoms_within_3.5_Å_xyz": "O 0.00 0.00 0.00; Ga 1.03 -1.15 -1.00; In 0.24 1.59 -1.32; In -0.74 0.05 1.98; O -2.56 -0.19 0.88; O 1.93 0.16 -1.97; O 1.76 -2.27 0.22; O 1.89 2.23 -0.01; O -0.05 -1.99 -2.21; O 1.39 -0.39 2.71; O -0.60 -2.13 2.24; O -0.81 0.73 -3.02; Ga 1.24 -2.15 2.03; O -1.70 2.47 -1.35; Ga -1.52 -0.97 -2.80; O 0.10 2.18 2.56"}, "cell's_gap_eV": {"r²SCAN": 1.36, "HSE06": 2.47, "DD-PBE0": 3.33, "HISS": 3.4, "HSE06, relaxed": 2.52}, "calculated_static_permittivity_in_the_correction": 14.0, "charges": [{"charge": "+2", "starting_structures": "28, of which 12 went to another place or bonding", "has_settled_at_another_O_site": {"its_metals_(and_how_many_O_each_has)": "Zn at 2.03 Å (4 O), In at 2.14 Å (6 O), In at 2.17 Å (6 O), In at 2.22 Å (6 O)", "Bader_charge_e": -1.28, "electron's_potential_energy_over_the_mean_at_O_eV": 0.27}, "from_the_chosen_site_Å": 2.71, "film's_change": {"furthest_move": "O by 1.74 Å", "move_over_0.5_Å": "4 O and 2 Ga", "bonds_broken": "5 In–O, 1 Ga–O and 1 Zn–O", "bonds_made": "3 In–O and 2 Ga–O"}, "atoms_within_3.5_Å_xyz": "O 1.36 0.75 -0.69; In -0.37 2.03 -1.03; In 1.94 0.36 1.24; O -1.51 1.64 0.78; Zn -0.40 -2.20 -1.02; In -1.97 -0.24 1.50; O -1.99 -1.76 0.01; O 0.53 1.05 2.63; O -2.07 1.11 -1.81; O -0.65 -1.51 2.56; O 2.06 -1.84 1.35; O -0.30 -1.45 -2.71; Ga -0.51 2.62 2.07", "formation_energy_eV": {"r²SCAN": 2.45, "HSE06": 2.51, "DD-PBE0": 3.26, "HISS": 3.45, "HSE06, relaxed": 2.56}, "of_which_the_images'_correction_in_r²SCAN_eV": 0.27, "formation_energy_at_the_chosen_site,_before_it_settles_eV": {"r²SCAN": 2.71, "HSE06": 2.82, "DD-PBE0": 3.59, "HISS": 3.87, "HSE06, relaxed": 2.83}}, {"charge": "+1", "starting_structures": "5, of which 5 gave electrons to the conduction band", "no_form": "r²SCAN found none here, and the hybrids weren't tried."}, {"charge": "0", "starting_structures": "31, of which 4 gave electrons to the conduction band", "trapped_electrons": {"of_the_highest_filled_level": "In with 5 O has 18% (and gains 0.54 e), In with 5 O has 17% (and gains 0.54 e)", "closest_of_those_metals": "In–In at 3.09 Å, against 3.77 in the perfect film"}, "film's_change": {"furthest_move": "Ga by 0.79 Å", "move_over_0.5_Å": "1 Ga", "bonds_made": "1 Ga–O"}, "atoms_within_3.5_Å_xyz": "In 0.14 1.40 -1.02; In -0.68 0.23 1.72; Ga 1.52 -1.43 -1.57; O -2.56 -0.20 0.76; O 1.89 0.30 -1.96; O 1.73 -2.16 0.07; O 1.91 2.19 0.09; O -0.58 -2.00 2.14; Ga 1.26 -2.03 1.90; O 1.48 -0.33 2.66; O -0.04 -1.98 -2.34; O -0.88 0.77 -2.99; O -1.70 2.51 -1.30; Ga -1.54 -0.95 -2.83", "trapped_electrons'_Kohn–Sham_level_eV": {"r²SCAN": -0.32, "HSE06": -0.8, "DD-PBE0": -1.55, "HISS": -1.24, "HSE06, relaxed": -0.98}, "formation_energy_eV": {"r²SCAN": 3.65, "HSE06": 3.45, "DD-PBE0": 3.51, "HISS": 3.95, "HSE06, relaxed": 3.43}}], "level_(+2/0)_from_the_conduction_edge_eV": {"r²SCAN": 0.6, "HSE06": 0.47, "DD-PBE0": 0.13, "HISS": 0.25, "HSE06, relaxed": 0.44}, "stable_charge_at_the_conduction_edge,_before_any_hop": {"r²SCAN": "+2", "HSE06": "+2", "DD-PBE0": "+2", "HISS": "+2", "HSE06, relaxed": "+2"}, "those_methods_agree_on_it": true, "levels_with_every_charge_at_the_chosen_site_eV": {"(+2/0)": {"r²SCAN": 0.47, "HSE06": 0.31, "DD-PBE0": -0.04, "HISS": 0.04, "HSE06, relaxed": 0.3}}, "repeats": [{"method": "r²SCAN in VASP 6.6.1, with its usual PAW potentials (In_d, Ga_d, Zn, O and H), at 600 eV and at the same k-point and structures. Where a filled level lies within 0.5 eV of the conduction edge, the lower of a singlet and a triplet is taken. A charged cell's PBEsol start warns of BRMIX, as it begins from neutral atoms. The gases, the alignment, the gap and the edge are VASP's own, the last two from a run at Γ alone.", "cell's_gap_eV": 1.34, "formation_energy_by_charge_eV": {"+2": 2.58, "0": 3.68}, "level_(+2/0)_from_the_conduction_edge_eV": 0.55}], "notes": ["At charge +2, the film doesn't go back once the defect is undone, but in r²SCAN stays 0.51 eV over where it began."], "note_on_the_runs": "A run of rough relaxations has up to four, with the time of all and the steps of the longest.", "run_times": ["rough r²SCAN relaxations of a search, in our DFT code, 36 runs (173 to 174 atoms): 57 to 2,924 s each on 4 vCPUs (AMD EPYC, Intel Xeon).", "relaxations with a learned potential, and not DFT, 2 runs (173 atoms): 7 to 8 s each on one shared H100.", "r²SCAN relaxation and single point, in our DFT code, 5 runs (173 to 174 atoms): 151 to 535 s each on 8 vCPUs (AMD EPYC, Intel Xeon).", "single points in HSE06, DD-PBE0, HISS, with the search for lower states, in our DFT code, 4 runs (173 to 174 atoms): 41 to 47 s each on one H100.", "HSE06 relaxation and single point, in our DFT code, 4 runs (173 to 174 atoms): 25 to 44 s each on one H100.", "the molecule O₂ in each method, in our DFT code (2 atoms): 291 s on 8 vCPUs (AMD EPYC).", "r²SCAN force constants by finite differences, in our DFT code (174 atoms): 215 s on 8 vCPUs (AMD EPYC).", "single points in r²SCAN, HSE06, DD-PBE0, HISS, with the search for lower states, in our DFT code (174 atoms): 139 s on one H100.", "single points in HSE06, with the search for lower states, in our DFT code (174 atoms): 41 s on one H100."]}